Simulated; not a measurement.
{"formula": "C5H8N2S", "space_group": "Cmcm", "property": "Bader charges", "method": {"name": "r²SCAN+rVV10, with Bader's analysis of the density", "program": "our DFT code", "known_error": "In our tests on over 100 crystals, our DFT code's and VASP's mean charges of an element differed by 0.01 e in the median, and by about 0.3 e at most, in perchlorates, where our DFT code's match a calculation with all the electrons."}, "notes": ["Sites are numbered by element in the order of the structure's list, and are given only where an element's atoms differ by 0.05 e or more.", "A Bader charge is not an oxidation state: in a salt it's usually smaller, and in an alloy it also counts how the atoms share the space.", "Our own script averages the atoms' charges, and gives any maximum of the density on a bond between two like atoms of a non-metal or metalloid to those atoms.", "The remaining notes are on the crystal's structure and ground state.", "In a crystal of molecules, the gap in r²SCAN+rVV10 was typically 35 to 45% narrower than by G₀W₀ in our tests."], "structure": {"cell": {"a": 8.393, "b": 10.968, "c": 6.549}, "sites": [["C", "4c", 0, 0.1231, 0.25], ["C", "8g", 0.0807, 0.9277, 0.25], ["C", "8g", 0.2074, 0.5891, 0.25], ["H", "8g", 0.1323, 0.5083, 0.25], ["H", "8g", 0.1665, 0.8546, 0.25], ["H", "16h", 0.1825, 0.3564, 0.6138], ["N", "8g", 0.1289, 0.0481, 0.25], ["S", "4c", 0, 0.2767, 0.25]], "relaxed_in": "r²SCAN+rVV10", "starting_structure": "a measured one from the Crystallography Open Database"}, "values": {"mean_charges_e": {"C": 0.42, "H": 0.08, "N": -1.32, "S": -0.13}, "charges_of_unlike_sites_e": {"C1": 0.7, "C2": 0.38, "C3": 0.32, "H1": 0.05, "H2": 0.13, "H3": 0.07}, "mean_basin_volumes_Å3": {"C": 9.4, "H": 6.3, "N": 10.5, "S": 32.1}}, "ground_state": {"method": "r²SCAN+rVV10", "program": "our DFT code", "energy_above_hull_meV_per_atom": 170, "magnetic_order": "none"}, "notes_on_the_results": {"notes": ["The remaining notes are on the crystal's structure and ground state.", "Its volume ends 7% smaller than in the measured structure from which it began. The calculation leaves out thermal and zero-point expansion."]}, "run_times": {"this_property": ["Our DFT code, r²SCAN+rVV10 single point with Bader charges (32 atoms, 144 k-points): 14 s on 16 vCPUs (AMD EPYC)."]}}